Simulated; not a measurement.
{"formula": "Ru2HfSn", "space_group": "Fm-3m", "property": "relaxed structure and ground state", "method": {"name": "BLYP", "program": "dft", "in_general": "The crystal is relaxed with density functional theory in a plane-wave PAW code, using BLYP, a GGA functional, with spin. DFT starts from a learned potential's guess (PET-MAD or PET-OMat) where that lies near the starting structure, and from the starting structure too where the guess goes far. A few collinear magnetic orders are tried wherever a moment survives, and the relaxation keeps the starting symmetry unless such an order lowers it. All this is at 0 K, for perfectly ordered crystals, without zero-point energy, spin–orbit coupling, a Hubbard U or long-range dispersion forces."}, "structure": {"cell": {"a": 6.541}, "sites": [["Ru", "8c", 0.25, 0.25, 0.25], ["Hf", "4a", 0, 0, 0], ["Sn", "4b", 0.5, 0.5, 0.5]], "relaxed_in": "BLYP", "starting_structure": "a calculated one from the Materials Project", "before_relaxation": {"space_group": "Fm-3m", "cell": {"a": 6.402}, "sites": [["Ru", "8c", 0.25, 0.25, 0.25], ["Hf", "4a", 0, 0, 0], ["Sn", "4b", 0.5, 0.5, 0.5]]}}, "values": {"volume_Å3_per_atom": 17.49, "density_g_per_cm3": 11.85, "formation_energy_eV_per_atom": -0.476, "band_gap_eV": 0.0, "magnetic_order": "none"}, "notes_on_the_results": {"notes": ["Relaxed Ru₂HfSn: space group Fm-3m, 4 atoms in the primitive cell, 17.49 Å³ per atom, 11.85 g/cm³", "Neighbours: Ru has 4 Hf at 2.83 Å, 4 Sn at 2.83 Å and 6 Ru at 3.27 Å. Hf has 8 Ru at 2.83 Å and 6 Sn at 3.27 Å. Sn has 8 Ru at 2.83 Å and 6 Hf at 3.27 Å.", "Formation energy: −0.476 eV per atom, from hcp Ru (space group P6_3/mmc), hcp Hf (space group P6_3/mmc) and grey Sn (space group Fd-3m).", "Magnetism: no moments. No lower state came from starting with parallel spins.", "Band gap (BLYP): none, as the valence and conduction bands overlap, by at least 0.32 eV. The density of states at the Fermi level, averaged over about 0.1 eV, is 0.08 per eV per atom."]}, "run_times": {"this_calculation": ["The learned potential PET-MAD, first guess at the structure, which DFT may not use (4 atoms): 13 s on 4 vCPUs (AMD EPYC).", "BLYP single point, 4 runs (4 atoms): from 4 s to 5 s (both of those: 8×8×8 k-mesh, spin-polarised, light settings) on 4 vCPUs, summing to 19 s.", "BLYP relaxation, 2 runs (4 atoms): 7 s (8×8×8 k-mesh, 5 steps) and 9 s (15×15×15 k-mesh, 4 steps) on 4 vCPUs (AMD EPYC).", "BLYP single point with band energies, 3 runs (4 atoms, 9×9×9 k-mesh): from 4 s (bands at 108 k-points) to 8 s (bands at 5 k-points) on 4 vCPUs, summing to 20 s.", "Together these used 4.5 vCPU-minutes."]}}